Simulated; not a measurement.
{"formula": "Ni2Rh", "space_group": "C2/c", "property": "magnetic ground state among collinear orders", "method": {"name": "r²SCAN", "program": "dft", "known_error": "On metals of V to Ni other than oxides and halides in our tests, it told rightly whether a magnet has a net moment or is an antiferromagnet in 82 of 96, made strong magnets' net moments 14% too large on average, and gave moments to 13 of 22 that have no magnetic order. Its competing phases and elements may have used any of our builds. Put on one zero, their energies agreed within 0.13 meV per atom in nine of ten, but about one magnetic run in fifty ended in another state."}, "notes": ["The moments are spins alone, and a site's is that within a sphere whose radius is about 0.4 of its atom's shortest bond.", "A label such as Ni1 counts that element's sites, in the structure's order.", "Moments that are too large can reverse the polarisation's sign, as they do in iron.", "In our tests r²SCAN made most magnetic metals' net moments too large, a few by over half. A weak moment can be several times too large, and even a large one may not be real."], "caution": "Some of these results are doubtful; see the notes after them.", "structure": {"cell": {"a": 4.424, "b": 7.653, "c": 4.458, "beta": 109.85}, "sites": [["Ni", "4e", 0, 0.0816, 0.25], ["Ni", "4e", 0, 0.7523, 0.25], ["Rh", "4e", 0, 0.4112, 0.25]], "relaxed_in": "r²SCAN", "starting_structure": "a calculated one from the Alexandria database"}, "values": {"magnetic_order": "ferromagnetic", "kind_of_order_is_decided_in_this_method": true, "net_moment_μB_per_formula_unit": 2.6, "magnetisation_T": 0.85, "site_moments_μB": {"Ni1": 0.95, "Ni2": 0.93, "Rh": 0.89}, "spin_polarisation_at_fermi_level_percent": -61, "list_of_orders": [{"order": "parallel spins", "energy_meV_per_magnetic_atom": 0}, {"order": "spins opposed in none of the Ni1–Ni2 pairs at 2.52 Å, none of the Ni1–Rh pairs at 2.52 Å, none of the Ni2–Rh pairs at 2.52 Å, half of the Ni1–Rh pairs at 2.55 Å and half of the Ni1–Ni1 pairs at 2.56 Å (0.7 μB on Ni and 0.5 μB on Rh)", "energy_meV_per_magnetic_atom": 63}, {"order": "spins opposed in none of the Ni1–Ni2 pairs at 2.52 Å, none of the Ni1–Rh pairs at 2.52 Å, half of the Ni2–Rh pairs at 2.52 Å, half of the Ni1–Rh pairs at 2.55 Å and none of the Ni1–Ni1 pairs at 2.56 Å (0.7 μB on Ni and 0.2 μB on Rh)", "energy_meV_per_magnetic_atom": 75}, {"order": "spins opposed in all of the Ni1–Ni2 pairs at 2.52 Å, none of the Ni1–Rh pairs at 2.52 Å, none of the Ni2–Rh pairs at 2.52 Å, none of the Ni1–Rh pairs at 2.55 Å and all of the Ni1–Ni1 pairs at 2.56 Å (0.4 to 0.8 μB on Ni and 0.3 μB on Rh)", "energy_meV_per_magnetic_atom": 76}]}, "ground_state": {"method": "r²SCAN", "program": "dft", "energy_above_hull_meV_per_atom": 4}, "notes_on_the_results": {"notes": ["By their coarse meshes of k-points, the list's energies can be several meV off.", "The polarisation is averaged over about 0.1 eV, and is negative since it favours the minority spin.", "This is the lowest state found from 33 collinear starts. The list's distances and energies, per Ni or Rh atom, are from rougher runs with fewer k-points, on the structure relaxed from parallel spins. With the two compared states relaxed and with the full k-points, the best other state lies 61 meV per Ni or Rh atom higher. The list leaves out further states, from +78 up.", "The ground state leaves out spin–orbit coupling, which is strong on Rh, and can change or remove the moments, and with them the order and any gap."]}}